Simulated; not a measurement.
{"formula": "K3IrF6", "space_group": "P2_1/c", "property": "spin–orbit splittings at the band edges", "method": {"name": "r²SCAN with spin–orbit coupling", "program": "dft", "known_error": "In our tests on 11 semiconductors with no atom heavier than tellurium, r²SCAN's split-off energies were typically 5% under the measured ones (in Carrier and Wei, arXiv:cond-mat/0403409), while its gaps are usually too narrow, and its spin splittings have had only one test against measurement (Sakano et al., arXiv:1205.3005)."}, "notes": ["The bands, and so the gap, were made self-consistent with spin–orbit coupling, with no atom moved.", "The crystal has an inversion, which with time reversal keeps every level twofold, so no band's spins are split.", "Coordinates of k are in the reciprocal axes of the conventional cell.", "The remaining notes are on the crystal's structure and ground state.", "In our tests on compounds of Rh, Ir, Pd, Pt or Au with oxygen or a halogen, the gap in r²SCAN was typically 30 to 50% narrower than HSE06's, which may itself be too wide.", "With spin–orbit coupling a gap in r²SCAN is usually too narrow, so it needn't be nearer the real one than the gap without."], "values": {"r²SCAN_gap_without_the_coupling_eV": 3.13, "r²SCAN_gap_with_the_coupling_eV": 2.8, "valence_top_at": "zone-boundary point k = (0, 0.5, 0.5)", "conduction_bottom_at": "zone-boundary point k = (0.5, 0.5, −0.5)", "valence_spin_splitting_meV": 0, "valence_spin_splitting_coefficient_α_eV_Å": 0, "conduction_spin_splitting_meV": 0, "conduction_spin_splitting_coefficient_α_eV_Å": 0}, "structure": {"cell": {"a": 6.076, "b": 6.374, "c": 10.565, "beta": 124.47}, "sites": [["K", "2a", 0, 0, 0], ["K", "4e", 0.2692, 0.0597, 0.7503], ["Ir", "2d", 0.5, 0, 0.5], ["F", "4e", 0.1816, 0.0397, 0.2819], ["F", "4e", 0.277, 0.6759, 0.046], ["F", "4e", 0.3935, 0.2356, 0.0586]], "relaxed_in": "r²SCAN", "starting_structure": "a calculated one from the Alexandria database"}, "ground_state": {"method": "r²SCAN", "program": "dft", "energy_above_hull_meV_per_atom": 13, "magnetic_order": "none"}, "notes_on_the_results": {"notes": ["Without the coupling, the valence edge at the zone-boundary point k = (0.5, 0, 0) has three levels within 32 meV. With it, the second pair of levels there lies 11 meV lower than the first, and the third 727 meV lower. The closest fit to one threefold level has a split-off energy of 722 meV. That doesn't count as a value, since without the coupling another level lies only 31 meV beyond them, and may be among those pairs.", "Without the coupling, the conduction edge isn't a threefold level that lies clear of the other bands, so it gets no split-off energy.", "The remaining notes are on the crystal's structure and ground state.", "The crystal lies 13 meV per atom above another structure of this formula, one built by analogy with a form of K₃IrCl₆, in space group P2_1/c too but with its atoms arranged differently."]}, "run_times": {"this_property": ["r²SCAN+SOC single point with band energies (20 atoms, 36 k-points, with a search for the band edges over many further k-points): 16 s on 16 vCPUs (AMD EPYC)."]}}